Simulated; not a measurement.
{"series": "Loss of OtBu from Si(OtBu)Z3 as a radical, in the gas", "what_changes": "the ligand Z, which stays", "about": "These values are gathered from the members' own records, and the series may have further members that aren't given here. A pair of members is compared in the methods that have both. The methods disagree on it if two put it in opposite orders, each by more than any stated margin, and it's otherwise too close to tell if one is within that margin. Signs are counted likewise. A percentage is null where the mean size is within the margin. Agreement between methods doesn't show that they're right.", "quantities": [{"quantity": "the reaction's enthalpy at 298 K, in kJ/mol", "methods_and_checks": ["Single points, in Gaussian bases, on PBE0-D3(BJ) structures, with shared vibrational and spin–orbit terms. CCSD(T) is in a triple-zeta basis, with MP2's correction to quadruple zeta. A member may never have been made. The check that follows covers only the members that are marked as within it. On 36 measured main-group bond enthalpies (nearly all to H, halogens or alkyls, and none of them to Ga or In), ωB97M-V is off by a mean of 10 kJ/mol (3.1%), and passes the marks that were set beforehand."], "members": [{"member": "SiH3(OtBu) (Z = H)", "ωB97M-V": 464.3, "PBE0-D3(BJ)": 436.1, "r²SCAN-D4": 429.2, "ωB97M(2)": 466.6, "CCSD(T)": 466.5}, {"member": "SiMe3(OtBu) (Z = Me)", "ωB97M-V": 497.3, "PBE0-D3(BJ)": 463.0, "r²SCAN-D4": 458.4, "ωB97M(2)": 496.4, "CCSD(T)": 497.5}, {"member": "SiF3(OtBu) (Z = F)", "ωB97M-V": 536.8, "PBE0-D3(BJ)": 506.3, "r²SCAN-D4": 502.3, "ωB97M(2)": 534.3, "CCSD(T)": 542.1}, {"member": "SiCl3(OtBu) (Z = Cl)", "ωB97M-V": 498.1, "PBE0-D3(BJ)": 466.1, "r²SCAN-D4": 459.4, "ωB97M(2)": 501.3, "CCSD(T)": 502.7}, {"member": "Si(NMe2)3(OtBu) (Z = NMe2, dimethylamido)", "ωB97M-V": 518.1, "PBE0-D3(BJ)": 480.3, "r²SCAN-D4": 471.9, "ωB97M(2)": 513.9, "CCSD(T)": 516.6}, {"member": "Si(OMe)3(OtBu) (Z = OMe, methoxo)", "ωB97M-V": 532.5, "PBE0-D3(BJ)": 497.9, "r²SCAN-D4": 491.3, "ωB97M(2)": 529.5, "CCSD(T)": 534.4}, {"member": "Si(OtBu)4 (Z = OtBu, tert-butoxo)", "ωB97M-V": 542.9, "PBE0-D3(BJ)": 502.6, "r²SCAN-D4": 495.6, "ωB97M(2)": 535.1}], "agreement": {"margin": 4.0, "all methods": {"on_each_member's_sign": {"agree": 7, "disagree": 0}, "on_each_pair's_order": {"agree": 19, "disagree": 1, "too_close_to_tell": 1}}, "PBE0-D3(BJ) against ωB97M-V": {"on_each_member's_sign": {"agree": 7, "disagree": 0}, "on_each_pair's_order": {"agree": 19, "disagree": 0, "too_close_to_tell": 2}, "mean_difference": -34.0, "mean_absolute_difference_as_percent_of_the_mean_size": 6.6, "mean_absolute_difference_in_changes_between_members_as_percent_of_their_mean_size": 15.3}, "r²SCAN-D4 against ωB97M-V": {"on_each_member's_sign": {"agree": 7, "disagree": 0}, "on_each_pair's_order": {"agree": 19, "disagree": 1, "too_close_to_tell": 1}, "mean_difference": -40.3, "mean_absolute_difference_as_percent_of_the_mean_size": 7.9, "mean_absolute_difference_in_changes_between_members_as_percent_of_their_mean_size": 18.1}, "ωB97M(2) against ωB97M-V": {"on_each_member's_sign": {"agree": 7, "disagree": 0}, "on_each_pair's_order": {"agree": 19, "disagree": 0, "too_close_to_tell": 2}, "mean_difference": -1.84, "mean_absolute_difference_as_percent_of_the_mean_size": 0.7, "mean_absolute_difference_in_changes_between_members_as_percent_of_their_mean_size": 13.8}, "CCSD(T) against ωB97M-V": {"on_each_member's_sign": {"agree": 6, "disagree": 0}, "on_each_pair's_order": {"agree": 14, "disagree": 0, "too_close_to_tell": 1}, "mean_difference": 2.12, "mean_absolute_difference_as_percent_of_the_mean_size": 0.5, "mean_absolute_difference_in_changes_between_members_as_percent_of_their_mean_size": 9.7}}}, {"quantity": "the length of the bond that breaks, in Å", "methods_and_checks": ["Relaxed in PBE0-D3(BJ), in the DFT code. On 33 measured gas-phase bond lengths, PBE0-D3(BJ) is off by a mean of 0.009 Å (0.5%), and passes the marks that were set beforehand."], "members": [{"member": "SiH3(OtBu) (Z = H)", "PBE0-D3(BJ)": 1.638}, {"member": "SiMe3(OtBu) (Z = Me)", "PBE0-D3(BJ)": 1.648}, {"member": "SiF3(OtBu) (Z = F)", "PBE0-D3(BJ)": 1.59}, {"member": "SiCl3(OtBu) (Z = Cl)", "PBE0-D3(BJ)": 1.596}, {"member": "Si(NMe2)3(OtBu) (Z = NMe2, dimethylamido)", "PBE0-D3(BJ)": 1.639}, {"member": "Si(OMe)3(OtBu) (Z = OMe, methoxo)", "PBE0-D3(BJ)": 1.618}, {"member": "Si(OtBu)4 (Z = OtBu, tert-butoxo)", "PBE0-D3(BJ)": 1.625}]}]}